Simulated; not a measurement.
{"formula": "RbAg3Ca4F12", "space_group": "Im-3", "property": "relaxed structure and formation energy", "method": {"name": "r²SCAN", "program": "dft", "known_error": "On oxides and halides in our tests, it missed measured formation enthalpies by 0.07 eV per atom and volumes by 1% on average. Its competing phases and elements may have used any of our builds. Put on one zero, their energies agreed within 0.13 meV per atom in nine of ten, but about one magnetic run in fifty ended in another state."}, "notes": ["A learned potential took the relaxation's first steps, and DFT finished it. No distortion of lower symmetry was looked for, except any that an order of spins or orbitals brings, so the crystal may be unstable against one.", "The hull is built from a list of measured and predicted phases of these elements, in the same method. Most of those were relaxed by a learned potential and then loosely by DFT, which in a few left the potential's cell as it was.", "In our tests the cohesive energies of 22 transition metals missed by 0.4 eV per atom on average, and a compound carries its elements' errors in proportion.", "The formation energy is relative to bcc Rb, fcc Ag, fcc Ca and F₂ molecules.", "Our list of phases has no other structure of this formula, so none was compared.", "r²SCAN puts Cu's and Ag's filled d levels too high, so such a compound's gap is typically 1 to 2 eV too narrow, and can close."], "structure": {"cell": {"a": 8.58}, "sites": [["Rb", "2a", 0, 0, 0], ["Ag", "6b", 0, 0.5, 0.5], ["Ca", "8c", 0.25, 0.25, 0.25], ["F", "24g", 0, 0.1873, 0.2962]], "relaxed_in": "r²SCAN", "before_relaxation": {"source": "a calculated one from the Alexandria database", "space_group": "Im-3", "cell": {"a": 8.712}, "sites": [["Rb", "2a", 0, 0, 0], ["Ag", "6b", 0, 0.5, 0.5], ["Ca", "8c", 0.25, 0.25, 0.25], ["F", "24g", 0, 0.1877, 0.2955]]}}, "values": {"formation_energy_eV_per_atom": -3.135, "energy_above_hull_meV_per_atom": 56, "cohesive_energy_eV_per_atom": 4.55, "band_gap_eV": 2.89, "gap_is_direct": false, "least_direct_gap_eV": 2.94, "density_g_per_cm3": 4.19, "volume_Å3_per_atom": 15.79, "magnetic_order": "none", "dimensions_of_bonding": 3, "is_polar": false, "nearest_neighbours_Å": {"Ca–F": 2.25, "Ag–F": 2.38, "Rb–F": 3.01}, "neighbours": {"Rb": "12 F at 3.01 Å [RbF₁₂ icosahedron]", "Ag": "4 F at 2.38 Å [AgF₄ square, angles 85 to 95°]", "Ca": "6 F at 2.25 Å [CaF₆ octahedron]", "F": "2 Ca at 2.25 Å, 1 Ag at 2.38 Å and 1 Rb at 3.01 Å"}, "shortest_distances_of_other_pairs_Å": {"Rb–Ca": 3.72, "Ag–Ca": 3.72}, "lowest_mixture_of_other_formulas": [{"formula": "CaF2", "space_group": "Fm-3m", "share_of_atoms": 0.525, "formation_energy_eV_per_atom": -4.245, "structure_is_from": "the Materials Project"}, {"formula": "Ag5F4", "space_group": "C2/m", "share_of_atoms": 0.225, "formation_energy_eV_per_atom": -1.064, "structure_is_from": "our own calculations"}, {"formula": "RbAgF3", "space_group": "I4/mcm", "share_of_atoms": 0.125, "formation_energy_eV_per_atom": -2.067, "structure_is_from": "the Materials Project"}, {"formula": "RbCaF3", "space_group": "Pm-3m", "share_of_atoms": 0.125, "formation_energy_eV_per_atom": -3.72, "structure_is_from": "the Materials Project"}], "energy_above_that_mixture_meV_per_atom": 56}, "notes_on_the_results": {"notes": ["Through its 4 F, Ag shares corners with 8 Ca. Through its 6 F, Ca shares corners with 6 Ag and 6 Ca (Ca–F–Ca 145°). That count leaves out Rb.", "No moments survive from a start with parallel spins.", "The band gap is indirect, from H to Γ. The least direct gap lies at Γ."]}, "run_times": {"relaxation_and_ground_state": ["The learned potential PET-MAD, first guess at the structure, which DFT may not use (20 atoms): 9 s on 4 vCPUs (AMD EPYC).", "r²SCAN single point, 2 runs (20 atoms): 12 s (5×5×5 k-mesh) and 13 s (3×3×3 k-mesh, spin-polarised) on 4 vCPUs (Intel Xeon).", "r²SCAN relaxation (20 atoms, 3×3×3 k-mesh, 5 steps): 13 s on 4 vCPUs (Intel Xeon).", "r²SCAN single point with band energies, 2 runs (20 atoms, 3×3×3 k-mesh): 10 s (bands at 4 k-points) and 20 s (bands at 22 k-points) on 4 vCPUs (Intel Xeon).", "Together these used 5.1 vCPU-minutes."]}}